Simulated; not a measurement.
{"step": "cyclo[CH(SiH2)CHCHCHCH]* → cyclo[CH(SiH)CHCHCHCH]* + H*", "face": "C54-TiSi₂(131)", "about": "Part of a network of reactions for the thermal atomic layer deposition of TiSi2 on itself. The slab was cut from the crystal at rev-vdW-DF2's lattice (a = 4.805, b = 8.267, c = 8.541 Å), and is 7.5 Å thick, with its lowest 50% of atoms held and Si and Ti outermost. In rev-vdW-DF2 its surface energy is 10% above that of the lowest face that was tried, (111), at chemical potentials midway between those of the film's equilibria with its two neighbouring solids. In rev-vdW-DF2's tests of this slab with Cl, CO and an adatom, a finer k-mesh than the energies' moved an energy of adsorption by up to 0.01 eV (0.8%), a wider cell (where the site was the same) by 0.008 eV (0.5%), and more held layers by 0.01 eV (0.7%), where the percentages are of those energies' mean size. By rev-vdW-DF2's static energies this ending would take up more Si even at the film's Si-poor limit, so a lone fragment here binds to a face that would probably be partly covered. The film is taken to be this form of the crystal, though it may grow in another, or be amorphous.", "method": "Plane-wave PAW DFT in our DFT code. rev-vdW-DF2 made the structures and vibrations, from starts that learned potentials proposed, and r²SCAN+rVV10, optB88-vdW and RPBE are single points on those structures. optB88-vdW is close kin to rev-vdW-DF2, so their agreement shows little, and RPBE has no dispersion, so it binds large fragments too weakly. A star marks what is adsorbed. Each fragment is alone in its cell on a clean face, where a film that grows is crowded and rough. Energies are electronic, with no zero-point energy unless they say so. The slab is Ti24Si48, with its lowest 36 atoms held, in a cell of 1.11 nm² by 25 Å, with a dipole correction. Its k-mesh is 2×2 shifted for structures and 3×3 shifted for energies, which are extrapolated from a Gaussian smearing of 0.2 eV. Each energy had a search for lower electronic states. rev-vdW-DF2's also tested for a magnet, and the other methods have spin only where it found one. Wavenumbers are with the slab held still, so by the reduced mass the stretch of a bond to one of its atoms is too low, by up to about half where that atom is much the lighter. Reactants and products are each at their lowest found, and apart, from runs that aren't among those timed here. Atoms count as bonded within 1.22 times the sum of their covalent radii plus 0.1 Å, and hollows of different stacking aren't told apart.", "search": "The learned potential PET-MAD began 18 scans and 40 guesses with the bonds half made, and refined the lowest, which it also tried at 24 other places. Another learned potential climbed from 32 copies of the lowest tops. DFT tried 4 of the lowest paths, and a lower one may exist. Moves between sites and conformers are taken to be faster than the step. One calculator jumped between all these structures, which is the likely cause of any warning on its trajectory's energy.", "known_errors": ["Against 15 barriers of small molecules on Ru, Rh, Ir and NiAl, derived from measurements (three are those of functionals that match molecular beams, one of them RPBE), the mean absolute error was 0.41 eV (46% of the mean size) in rev-vdW-DF2, 0.50 (55%) in r²SCAN+rVV10, 0.35 (39%) in optB88-vdW and 0.16 (18%) in RPBE. On average rev-vdW-DF2 put the 7 from the gas 0.56 eV (77%) too low, the 5 splittings on the surface 0.29 eV (31%) too low and the 3 recombinations 0.28 eV (22%) too high. In rev-vdW-DF2, 29 differences between them of over 0.2 eV (0.87 on average) were 58% off, and 86% had the right sign. So rev-vdW-DF2 missed our pass mark (0.2 eV and 25%, with differences under 50% off and 85% right in sign). RPBE met it. Trends between faces are barely tested. No measured case had a halogen, a precursor or a large ligand, or was on Mo or a silicide.", "A random 162 steps were searched again on PET-MAD alone, about three times as hard and from another seed. In rev-vdW-DF2 its top was over 0.1 eV lower (about 14% of a typical barrier) in 24, and that much higher in 11. Only 10 of the lower ones were converged saddles that lead to the products, and those were at most 0.5 eV lower.", "As a test of the program alone, VASP made r²SCAN+rVV10 single points on the same structures for 1099 steps of smaller fragments without spin. Its barriers differed from our DFT code's by a mean 0.004 eV (0.6% of their mean size), and by at most 0.03."], "outcome": "The top is a saddle that was converged on DFT's forces, with a negative curvature along its mode. DFT relaxations from its two sides gave the structures before and after it. Those could stop at 0.05 eV/Å, so either may be a shelf and no true minimum.", "top_above_the_reactants_eV": {"rev-vdW-DF2": 0.43, "r²SCAN+rVV10": 0.52, "optB88-vdW": 0.46, "RPBE": 0.48, "range": "0.09 eV, 19% of their mean size (0.09 eV without RPBE)"}, "reaction_energy_eV": {"rev-vdW-DF2": -0.13, "r²SCAN+rVV10": -0.16, "optB88-vdW": -0.23, "RPBE": -0.45, "range": "0.32 eV, 132% of their mean size (0.10 eV without RPBE)", "signs": "agree"}, "rates": {"about": "By transition-state theory, at kT/h over the highest in free energy of the top and the two sides, with no tunnelling, diffusion or count of equivalent paths. Where two fragments meet, a constant is per site, and is to be multiplied by both coverages. The adsorbate's atoms vibrate harmonically on a rigid slab, with imaginary modes and those under 50 cm⁻¹ raised to that, which understates the entropy of what is loosely bound.", "°C": [200, 300, 400], "forward": {"rev-vdW-DF2_zero_point_change_to_the_top_eV": -0.08, "rev-vdW-DF2_prefactor_over_the_top_at_300_°C_per_s": "7.5e+12", "log10_rate_constant_per_s": {"rev-vdW-DF2": [9.1, 9.8, 10.3], "r²SCAN+rVV10": [8.2, 9.1, 9.7], "optB88-vdW": [8.8, 9.6, 10.1], "RPBE": [8.6, 9.4, 10.0], "range": [0.9, 0.7, 0.6], "range_without_RPBE": [0.9, 0.7, 0.6]}}, "backward": {"rev-vdW-DF2_zero_point_change_to_the_top_eV": -0.07, "rev-vdW-DF2_prefactor_over_the_top_at_300_°C_per_s": "6.1e+11", "log10_rate_constant_per_s": {"rev-vdW-DF2": [6.4, 7.4, 8.1], "r²SCAN+rVV10": [5.2, 6.4, 7.2], "optB88-vdW": [5.2, 6.3, 7.2], "RPBE": [2.6, 4.2, 5.4], "range": [3.8, 3.2, 2.7], "range_without_RPBE": [1.2, 1.1, 0.9]}}}, "in_rev-vdW-DF2": {"apart": {"cyclo[CH(SiH2)CHCHCHCH]*": "Si to 3 Si and 2 Ti; H to 1 Ti; C to 1 Ti (×3); C to 2 Ti; C to 1 Si", "H*": "H to 2 Ti", "cyclo[CH(SiH)CHCHCHCH]*": "Si to 3 Si and 2 Ti; H to 1 Ti; C to 1 Ti"}, "along_the_path": {"before": {"eV_against_the_top_on_the_structures_mesh": -0.23, "parting_Si1–H3_Å": 1.61, "bonded": "Si to 2 Si and 2 Ti; H to 1 Ti (×2); C to 1 Ti (×2); C to 2 Ti; C to 1 Si"}, "top": {"eV_against_the_top_on_the_structures_mesh": 0.0, "parting_Si1–H3_Å": 1.99, "bonded": "Si to 2 Si and 2 Ti; H to 1 Ti (×2); C to 1 Ti (×2); C to 2 Ti; C to 1 Si"}, "after": {"eV_against_the_top_on_the_structures_mesh": -0.14, "parting_Si1–H3_Å": 2.66, "bonded": "Si to 2 Si and 2 Ti; H to 1 Ti; H to 1 Si and 1 Ti; C to 1 Ti (×2); C to 2 Ti; C to 1 Si"}}, "at_the_top": {"bonds_to_the_slab_Å": {"Si1–Si(s)": [2.4, 2.67], "Si1–Ti(s)": [2.47, 2.57], "H2–Ti(s)": [2.06], "H3–Ti(s)": [1.87], "C6–Ti(s)": [2.67], "C8–Ti(s)": [2.27], "C10–Ti(s)": [2.41, 2.51], "C12–Si(s)": [1.96]}, "own_bonds_Å": {"Si1–H2": 1.6, "Si1–C4": 1.93, "C4–C6": 1.51, "C6–C8": 1.38, "C8–C10": 1.45, "C4–C12": 1.57, "C10–C12": 1.53}, "bader_charge_e": -1.58, "bader_charges_e": {"Si1": 1.09, "C4": -0.6, "C6": -0.12, "C8": -0.17, "C10": -0.35, "C12": -0.57}, "work_function_eV": {"clean": 4.38, "with_it": 3.96}, "d_band_centre_of_the_bonded_atoms_when_clean_eV": 1.09, "largest_move_of_a_slab_atom_Å": 0.19, "wavenumbers_cm-1": "695i 126 133 171 204 264 280 319 321 464 557 574 597 636 682 719 764 771 848 859 899 923 974 981 1014 1063 1073 1138 1196 1229 1291 1322 1446 1599 2880 2950 2972 3050 3115", "structure_Å": "Si1 0.00 0.00 1.30; H2 0.30 1.46 1.87; H3 1.94 -0.31 1.05; C4 -1.17 -1.03 2.44; H5 -0.76 -1.07 3.47; C6 -2.61 -0.59 2.45; H7 -2.93 0.38 2.83; C8 -3.45 -1.66 2.21; H9 -4.54 -1.61 2.31; C10 -2.73 -2.78 1.66; H11 -3.09 -3.80 1.87; C12 -1.24 -2.46 1.78; H13 -0.63 -3.21 2.30; Si(s) -1.38 0.23 -0.65; Ti(s) 1.30 -0.80 -0.64; Ti(s) 0.19 2.17 -0.05; Si(s) -0.72 -2.17 -0.08; Ti(s) -3.42 -1.18 -0.02; Ti(s) -2.52 -4.01 -0.53"}}, "run_times": ["a search for a fragment's poses with the learned potential PET-MAD (85 atoms): 609 s on 16 vCPUs (AMD EPYC).", "a search for a step's saddles with the learned potential PET-MAD (85 atoms): 516 s on 16 vCPUs (AMD EPYC).", "rev-vdW-DF2 search for a saddle and its ends in our DFT code, with the learned potential PET-MAD choosing the steps, 2 runs (85 atoms): 429 to 735 s each on 16 vCPUs (AMD EPYC, Intel Xeon).", "rev-vdW-DF2 relaxation of a slab in our DFT code (72 atoms): 31 s on 16 vCPUs (AMD EPYC).", "rev-vdW-DF2 single point on a slab in our DFT code, with a search for lower electronic states, 3 runs (72 to 85 atoms): 14 to 500 s each on 16 vCPUs (AMD EPYC, Intel Xeon).", "r²SCAN+rVV10 single point on a slab in our DFT code, with a search for lower electronic states, 2 runs (72 to 85 atoms): 104 to 249 s each on 16 vCPUs (AMD EPYC, Intel Xeon).", "optB88-vdW single point on a slab in our DFT code, with a search for lower electronic states, 2 runs (72 to 85 atoms): 31 to 74 s each on 16 vCPUs (AMD EPYC, Intel Xeon).", "RPBE single point on a slab in our DFT code, with a search for lower electronic states, 2 runs (72 to 85 atoms): 32 to 40 s each on 16 vCPUs (AMD EPYC, Intel Xeon).", "searches for saddles and their ends with a learned potential, and not DFT (85 atoms): 16 s on one shared H100.", "rev-vdW-DF2 force constants of an adsorbate by finite differences in our DFT code, 3 runs (85 atoms): 323 to 414 s each on 16 vCPUs (Intel Xeon)."]}